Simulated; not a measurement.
{"formula": "Y2ScZrSb2", "space_group": "Immm", "property": "relaxed structure and formation energy", "method": {"name": "r²SCAN+rVV10", "program": "dft", "known_error": "On compounds with a large volume per atom in our tests, it missed measured formation enthalpies by 0.06 eV per atom and volumes by 1.7% on average. Its competing phases and elements may have used any of our builds. Put on one zero, their energies agreed within 0.13 meV per atom in nine of ten, but about one magnetic run in fifty ended in another state."}, "notes": ["A learned potential took the relaxation's first steps, and DFT finished it. No distortion of lower symmetry was looked for, except any that an order of spins or orbitals brings, so the crystal may be unstable against one.", "The values with spin–orbit coupling rest on a further run, with no atom moved and the spins started along c. All the others leave it out.", "The hull is built from a list of measured and predicted phases of these elements, in the same method. Most of those were relaxed by a learned potential and then loosely by DFT, which in a few left the potential's cell as it was.", "In our tests the cohesive energies of 22 transition metals missed by 0.4 eV per atom on average, and a compound carries its elements' errors in proportion.", "The states at the Fermi level are averaged over about 0.1 eV.", "Our list of phases has no other structure of this formula, so none was compared.", "r²SCAN+rVV10 can give a metal moments that are too large, or that the real one lacks, and can choose the wrong order."], "values": {"formation_energy_eV_per_atom": -0.974, "energy_above_hull_meV_per_atom": 27, "cohesive_energy_eV_per_atom": 5.05, "band_gap_eV": 0.0, "states_at_fermi_level_per_eV_per_atom": 0.76, "unenhanced_sommerfeld_coefficient_mJ_per_K2_per_mol_of_atoms": 1.8, "density_g_per_cm3": 6.05, "volume_Å3_per_atom": 25.48, "magnetic_order": "antiferromagnetic", "kind_of_order_is_decided_in_this_method": true, "net_moment_μB_per_formula_unit": 0.0, "formation_energy_with_spin_orbit_eV_per_atom": -0.974, "band_gap_with_spin_orbit_eV": 0.0, "states_at_fermi_level_with_spin_orbit_per_eV_per_atom": 0.76, "dimensions_of_bonding": 3, "is_polar": false, "nearest_neighbours_Å": {"Sc–Zr": 3.05, "Sc–Sb": 3.06, "Y–Sb": 3.14}, "neighbours": {"Y": "5 Sb at 3.14 Å, 2 Zr at 3.60 Å, 2 Sc at 3.61 Å and 4 Y at 3.90 Å", "Sc": "4 Zr at 3.05 Å, 4 Sb at 3.06 Å and 4 Y at 3.61 Å [cuboctahedron]", "Zr": "4 Sc at 3.05 Å, 4 Sb at 3.07 Å and 4 Y at 3.60 Å [cuboctahedron]", "Sb": "2 Sc at 3.06 Å, 2 Zr at 3.07 Å and 5 Y at 3.14 Å"}, "lowest_mixture_of_other_formulas": [{"formula": "YScSb", "space_group": "P4/nmm", "share_of_atoms": 0.5, "formation_energy_eV_per_atom": -1.03, "structure_is_by_analogy": true}, {"formula": "YZrSb", "space_group": "P4/nmm", "share_of_atoms": 0.5, "formation_energy_eV_per_atom": -0.972, "structure_is_from": "OQMD"}], "energy_above_that_mixture_meV_per_atom": 27}, "structure": {"cell": {"a": 4.296, "b": 4.339, "c": 16.403}, "sites": [["Y", "4i", 0, 0, 0.324], ["Sc", "2b", 0, 0.5, 0.5], ["Zr", "2d", 0.5, 0, 0.5], ["Sb", "4i", 0, 0, 0.1324]], "relaxed_in": "r²SCAN+rVV10", "before_relaxation": {"source": "a calculated one from the Open Quantum Materials Database", "space_group": "Immm", "cell": {"a": 4.307, "b": 4.323, "c": 16.464}, "sites": [["Y", "4i", 0, 0, 0.3244], ["Sc", "2b", 0, 0.5, 0.5], ["Zr", "2d", 0.5, 0, 0.5], ["Sb", "4i", 0, 0, 0.132]]}}, "notes_on_the_results": {"notes": ["The formation energy is relative to hcp Y (ferromagnetic in r²SCAN+rVV10, unlike the real metal; the moments lower that metal by about 40 meV per Y atom), hcp Sc (ferromagnetic in r²SCAN+rVV10, unlike the real metal; the moments lower that metal by about 40 meV per Sc atom), ω-Zr (lower in r²SCAN+rVV10 than its usual form) and rhombohedral Sb."]}, "run_times": {"relaxation_and_ground_state": ["The learned potential PET-MAD, first guess at the structure, which DFT may not use (6 atoms): 13 s on 4 vCPUs (Intel Xeon).", "r²SCAN+rVV10 single point, 5 runs (6 atoms): from 11 s (320 k-points, light settings) to 26 s (384 k-points, spin-polarised, light settings) on 4 vCPUs (AMD EPYC), summing to 96 s.", "r²SCAN+rVV10 single point, 15 runs (spin-polarised): from 11 s (6 atoms, 400 k-points, light settings) to 88 s (24 atoms, 120 k-points, light settings) on 16 vCPUs (AMD EPYC), summing to 7.7 min.", "r²SCAN+rVV10 relaxation, 2 runs (spin-polarised, 5 steps): 17 s (6 atoms, 243 k-points) and 40 s (12 atoms, 135 k-points) on 16 vCPUs (AMD EPYC).", "r²SCAN+rVV10 single point with band energies (12 atoms, 288 k-points, bands at 233 k-points, spin-polarised): 78 s on 16 vCPUs (AMD EPYC).", "r²SCAN+rVV10 single point with density of states (12 atoms, 75 k-points, 600-point k-mesh for the density of states, spin-polarised): 26 s on 16 vCPUs (AMD EPYC).", "r²SCAN+rVV10+SOC single point with density of states (12 atoms, 75 k-points, 600-point k-mesh for the density of states): 1.7 min on 16 vCPUs (AMD EPYC).", "Together these used 3.3 vCPU-hours."]}}